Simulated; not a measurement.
{"formula": "YHfRh2", "space_group": "P4/mmm", "property": "relaxed structure and formation energy", "method": {"name": "r²SCAN", "program": "dft", "known_error": "On alloys and other crystals with few anions or none in our tests, it missed measured formation enthalpies by 0.05 eV per atom and volumes by 1.5% on average. Its competing phases and elements may have used any of our builds. Put on one zero, their energies agreed within 0.13 meV per atom in nine of ten, but about one magnetic run in fifty ended in another state."}, "notes": ["A learned potential took the relaxation's first steps, and DFT finished it. No distortion of lower symmetry was looked for, except any that an order of spins or orbitals brings, so the crystal may be unstable against one.", "The values with spin–orbit coupling rest on a further run, with no atom moved. All the others leave it out.", "The hull is built from a list of measured and predicted phases of these elements, in the same method. Most of those were relaxed by a learned potential and then loosely by DFT, which in a few left the potential's cell as it was.", "In our tests the cohesive energies of 22 transition metals missed by 0.4 eV per atom on average, and a compound carries its elements' errors in proportion.", "The states at the Fermi level are averaged over about 0.1 eV.", "The formation energy is relative to hcp Y (ferromagnetic in r²SCAN, unlike the real metal; the moments lower that metal by about 40 meV per Y atom), hcp Hf and fcc Rh."], "values": {"formation_energy_eV_per_atom": -0.838, "energy_above_hull_meV_per_atom": 72, "cohesive_energy_eV_per_atom": 6.18, "band_gap_eV": 0.0, "states_at_fermi_level_per_eV_per_atom": 0.64, "unenhanced_sommerfeld_coefficient_mJ_per_K2_per_mol_of_atoms": 1.5, "density_g_per_cm3": 10.65, "volume_Å3_per_atom": 18.45, "magnetic_order": "none", "formation_energy_with_spin_orbit_eV_per_atom": -0.84, "band_gap_with_spin_orbit_eV": 0.0, "states_at_fermi_level_with_spin_orbit_per_eV_per_atom": 0.64, "dimensions_of_bonding": 3, "is_polar": false, "nearest_neighbours_Å": {"Hf–Rh": 2.88, "Y–Rh": 2.88}, "neighbours": {"Y": "8 Rh at 2.88 Å, 2 Y at 3.23 Å and 4 Hf at 3.38 Å", "Hf": "8 Rh at 2.88 Å, 2 Hf at 3.23 Å and 4 Y at 3.38 Å", "Rh": "4 Y at 2.88 Å, 4 Hf at 2.88 Å and 6 Rh (2 at 3.23 and 4 at 3.38 Å)"}, "lowest_mixture_of_other_formulas": [{"formula": "HfRh", "space_group": "Cmcm", "share_of_atoms": 0.5, "formation_energy_eV_per_atom": -0.946, "structure_is_by_analogy": true}, {"formula": "YRh", "space_group": "Pm-3m", "share_of_atoms": 0.5, "formation_energy_eV_per_atom": -0.874, "structure_is_from": "the Materials Project"}], "energy_above_that_mixture_meV_per_atom": 72}, "structure": {"cell": {"a": 4.779, "c": 3.232}, "sites": [["Y", "1a", 0, 0, 0], ["Hf", "1c", 0.5, 0.5, 0], ["Rh", "2e", 0, 0.5, 0.5]], "relaxed_in": "r²SCAN", "before_relaxation": {"source": "a calculated one from the Alexandria database", "space_group": "P4/mmm", "cell": {"a": 4.729, "c": 3.359}, "sites": [["Y", "1a", 0, 0, 0], ["Hf", "1c", 0.5, 0.5, 0], ["Rh", "2e", 0, 0.5, 0.5]]}}, "notes_on_the_results": {"notes": ["Another structure of this formula, one from Alexandria in space group P4/mmm too but with its atoms arranged differently, lies 66 meV per atom below the crystal. That structure has a formation energy of −0.904 eV per atom and 18.6 Å³ per atom, and is listed with 4 atoms in its primitive cell. On its own mesh of k-points, that structure's gap is zero in r²SCAN.", "No lower state came from starting with parallel or opposed spins."]}, "run_times": {"relaxation_and_ground_state": ["The learned potential PET-MAD, first guess at the structure, which DFT may not use (4 atoms): 11 s on 4 vCPUs (Intel Xeon).", "r²SCAN single point, 10 runs: from 5 s (4 atoms, 432 k-points, light settings) to 18 s (8 atoms, 216 k-points, spin-polarised, light settings) on 4 vCPUs, summing to 1.9 min.", "r²SCAN relaxation (4 atoms, 504 k-points, 4 steps): 9 s on 4 vCPUs (AMD EPYC).", "r²SCAN relaxation (4 atoms, 2,744 k-points, 7 steps): 13 s on 16 vCPUs (Intel Xeon).", "r²SCAN single point with band energies (4 atoms, 588 k-points, bands at 284 k-points): 13 s on 4 vCPUs (AMD EPYC).", "r²SCAN single point with density of states (4 atoms, 1,728 k-points): 23 s on 4 vCPUs (Intel Xeon).", "r²SCAN+SOC single point with density of states (4 atoms, 1,728 k-points): 17 s on 16 vCPUs (Intel Xeon).", "Together these used 19 vCPU-minutes."]}}